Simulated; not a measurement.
{"series": "A free film of anatase (I4₁/amd) TiO2 with (001) faces, at its crystal's own lattice, bare", "what_changes": "the thickness", "about": "These values are gathered from the members' own records, and the series may have further members that aren't given here. A pair of members is compared in the methods that have both. The methods disagree on it if two put it in opposite orders, each by more than any stated margin, and it's otherwise too close to tell if one is within that margin. Signs are counted likewise. A percentage is null where the mean size is within the margin. Agreement between methods doesn't show that they're right.", "quantities": [{"quantity": "the mean surface energy of its two faces, in J/m²", "methods_and_checks": ["Single points, in VASP unless another code is named, on r²SCAN+rVV10 structures that the learned potential PET-MAD searched, at 0 K with static nuclei. One-shot HSE06 is HSE06's energy and levels on r²SCAN+rVV10's orbitals, without self-consistency. r²SCAN+rVV10's bare surface energies, as means over Wulff shapes, against 17 measured on oxides, nearly all by calorimetry on powders: 28% off on average (our mark is 25%), and 7 are too large in size; the changes between them are 79% off (mark 50%), and 37 of 49 go the right way. This missed our marks. The measurements disagree too: monoclinic ZrO2 has 3.45 J/m² by its heat of solution (Radha et al., 2009), and 1.93 by that of adsorbing water (Drazin and Castro, 2015). r²SCAN+rVV10's shifts of the outer atoms, against 18 from diffraction on TiO2, Al2O3, MgO and ZnO: 64% off on average (our mark is 40%), and 12 are too large in size; 16 of 18 have the right sign. This missed our marks. A search with twice the effort, from another seed, found a lower form, by over 0.02 J/m², in 0 of 40 bare films that keep their phase. The largest gain was 0.00 J/m², or 0% of their mean surface energy. The records give the forms so found, but a film with no such start may have missed as much."], "members": [{"member": "2 layers", "r²SCAN+rVV10": 1.308, "r²SCAN": 1.14, "PBEsol": 1.068, "LDA": 1.307, "one-shot HSE06": 1.039, "HSE06": 1.052}, {"member": "3 layers", "r²SCAN+rVV10": 1.35, "r²SCAN": 1.173, "PBEsol": 1.096, "LDA": 1.329, "one-shot HSE06": 1.084, "HSE06": 1.095}, {"member": "4 layers", "r²SCAN+rVV10": 1.358, "r²SCAN": 1.178, "PBEsol": 1.101, "LDA": 1.332, "one-shot HSE06": 1.086, "HSE06": 1.097}, {"member": "5 layers", "r²SCAN+rVV10": 1.358, "r²SCAN": 1.176, "PBEsol": 1.099, "LDA": 1.33, "one-shot HSE06": 1.084, "HSE06": 1.095}, {"member": "6 layers", "r²SCAN+rVV10": 1.359, "r²SCAN": 1.178, "PBEsol": 1.1, "LDA": 1.328, "one-shot HSE06": 1.085, "HSE06": 1.096}, {"member": "8 layers", "r²SCAN+rVV10": 1.359, "r²SCAN": 1.177, "PBEsol": 1.099, "LDA": 1.327, "one-shot HSE06": 1.084, "HSE06": 1.095}, {"member": "10 layers", "r²SCAN+rVV10": 1.359, "r²SCAN": 1.177, "PBEsol": 1.099, "LDA": 1.325, "one-shot HSE06": 1.083}], "agreement": {"margin": 0.02, "all methods": {"on_each_member's_sign": {"agree": 7, "disagree": 0}, "on_each_pair's_order": {"agree": 4, "disagree": 0, "too_close_to_tell": 17}}, "r²SCAN against r²SCAN+rVV10": {"on_each_member's_sign": {"agree": 7, "disagree": 0}, "on_each_pair's_order": {"agree": 6, "disagree": 0, "too_close_to_tell": 15}, "mean_difference": -0.179, "mean_absolute_difference_as_percent_of_the_mean_size": 13.2, "mean_absolute_difference_in_changes_between_members_as_percent_of_their_mean_size": null}, "PBEsol against r²SCAN+rVV10": {"on_each_member's_sign": {"agree": 7, "disagree": 0}, "on_each_pair's_order": {"agree": 6, "disagree": 0, "too_close_to_tell": 15}, "mean_difference": -0.256, "mean_absolute_difference_as_percent_of_the_mean_size": 18.9, "mean_absolute_difference_in_changes_between_members_as_percent_of_their_mean_size": null}, "LDA against r²SCAN+rVV10": {"on_each_member's_sign": {"agree": 7, "disagree": 0}, "on_each_pair's_order": {"agree": 4, "disagree": 0, "too_close_to_tell": 17}, "mean_difference": -0.0247, "mean_absolute_difference_as_percent_of_the_mean_size": 1.8, "mean_absolute_difference_in_changes_between_members_as_percent_of_their_mean_size": null}, "one-shot HSE06 against r²SCAN+rVV10": {"on_each_member's_sign": {"agree": 7, "disagree": 0}, "on_each_pair's_order": {"agree": 6, "disagree": 0, "too_close_to_tell": 15}, "mean_difference": -0.272, "mean_absolute_difference_as_percent_of_the_mean_size": 20.2, "mean_absolute_difference_in_changes_between_members_as_percent_of_their_mean_size": null}, "HSE06 against r²SCAN+rVV10": {"on_each_member's_sign": {"agree": 6, "disagree": 0}, "on_each_pair's_order": {"agree": 5, "disagree": 0, "too_close_to_tell": 10}, "mean_difference": -0.26, "mean_absolute_difference_as_percent_of_the_mean_size": 19.3, "mean_absolute_difference_in_changes_between_members_as_percent_of_their_mean_size": null}}}, {"quantity": "the film's energy over the compound's usual crystal, in meV per cation", "methods_and_checks": ["Single points, in VASP unless another code is named, on r²SCAN+rVV10 structures that the learned potential PET-MAD searched, at 0 K with static nuclei. One-shot HSE06 is HSE06's energy and levels on r²SCAN+rVV10's orbitals, without self-consistency. r²SCAN+rVV10's bare surface energies, as means over Wulff shapes, against 17 measured on oxides, nearly all by calorimetry on powders: 28% off on average (our mark is 25%), and 7 are too large in size; the changes between them are 79% off (mark 50%), and 37 of 49 go the right way. This missed our marks. The measurements disagree too: monoclinic ZrO2 has 3.45 J/m² by its heat of solution (Radha et al., 2009), and 1.93 by that of adsorbing water (Drazin and Castro, 2015). r²SCAN+rVV10's shifts of the outer atoms, against 18 from diffraction on TiO2, Al2O3, MgO and ZnO: 64% off on average (our mark is 40%), and 12 are too large in size; 16 of 18 have the right sign. This missed our marks. A search with twice the effort, from another seed, found a lower form, by over 0.02 J/m², in 0 of 40 bare films that keep their phase. The largest gain was 0.00 J/m², or 0% of their mean surface energy. The records give the forms so found, but a film with no such start may have missed as much."], "members": [{"member": "2 layers", "r²SCAN+rVV10": 1159.2, "r²SCAN": 971.1, "PBEsol": 885.9, "LDA": 1126.6, "one-shot HSE06": 833.6, "HSE06": 844.0}, {"member": "3 layers", "r²SCAN+rVV10": 796.1, "r²SCAN": 653.1, "PBEsol": 586.6, "LDA": 752.3, "one-shot HSE06": 552.2, "HSE06": 557.4}, {"member": "4 layers", "r²SCAN+rVV10": 599.5, "r²SCAN": 481.2, "PBEsol": 426.0, "LDA": 556.5, "one-shot HSE06": 392.4, "HSE06": 396.2}, {"member": "5 layers", "r²SCAN+rVV10": 478.7, "r²SCAN": 375.8, "PBEsol": 327.4, "LDA": 437.4, "one-shot HSE06": 295.0, "HSE06": 297.8}, {"member": "6 layers", "r²SCAN+rVV10": 398.6, "r²SCAN": 306.6, "PBEsol": 262.6, "LDA": 357.9, "one-shot HSE06": 231.0, "HSE06": 233.2}, {"member": "8 layers", "r²SCAN+rVV10": 297.9, "r²SCAN": 219.2, "PBEsol": 181.0, "LDA": 259.3, "one-shot HSE06": 150.5, "HSE06": 151.9}, {"member": "10 layers", "r²SCAN+rVV10": 237.3, "r²SCAN": 166.8, "PBEsol": 132.0, "LDA": 199.7, "one-shot HSE06": 102.1}], "agreement": {"margin": 3.0, "all methods": {"on_each_member's_sign": {"agree": 7, "disagree": 0}, "on_each_pair's_order": {"agree": 21, "disagree": 0}}, "r²SCAN against r²SCAN+rVV10": {"on_each_member's_sign": {"agree": 7, "disagree": 0}, "on_each_pair's_order": {"agree": 21, "disagree": 0}, "mean_difference": -113.0, "mean_absolute_difference_as_percent_of_the_mean_size": 20.0, "mean_absolute_difference_in_changes_between_members_as_percent_of_their_mean_size": 12.8}, "PBEsol against r²SCAN+rVV10": {"on_each_member's_sign": {"agree": 7, "disagree": 0}, "on_each_pair's_order": {"agree": 21, "disagree": 0}, "mean_difference": -167.0, "mean_absolute_difference_as_percent_of_the_mean_size": 29.4, "mean_absolute_difference_in_changes_between_members_as_percent_of_their_mean_size": 18.3}, "LDA against r²SCAN+rVV10": {"on_each_member's_sign": {"agree": 7, "disagree": 0}, "on_each_pair's_order": {"agree": 21, "disagree": 0}, "mean_difference": -39.7, "mean_absolute_difference_as_percent_of_the_mean_size": 7.0, "mean_absolute_difference_in_changes_between_members_as_percent_of_their_mean_size": 1.2}, "one-shot HSE06 against r²SCAN+rVV10": {"on_each_member's_sign": {"agree": 7, "disagree": 0}, "on_each_pair's_order": {"agree": 21, "disagree": 0}, "mean_difference": -202.0, "mean_absolute_difference_as_percent_of_the_mean_size": 35.6, "mean_absolute_difference_in_changes_between_members_as_percent_of_their_mean_size": 20.3}, "HSE06 against r²SCAN+rVV10": {"on_each_member's_sign": {"agree": 6, "disagree": 0}, "on_each_pair's_order": {"agree": 15, "disagree": 0}, "mean_difference": -208.0, "mean_absolute_difference_as_percent_of_the_mean_size": 33.5, "mean_absolute_difference_in_changes_between_members_as_percent_of_their_mean_size": 19.4}}}, {"quantity": "the film's gap, in eV", "methods_and_checks": ["Single points, in VASP unless another code is named, on r²SCAN+rVV10 structures that the learned potential PET-MAD searched, at 0 K with static nuclei. One-shot HSE06 is HSE06's energy and levels on r²SCAN+rVV10's orbitals, without self-consistency. The crystals' ionisation energies in HSE06, one-shot or self-consistent, against 9 from photoemission on oxides and GaN: 7% off on average (our mark is 10%), and 3 are too large in size; the changes between them are 71% off (mark 50%), and 24 of 27 go the right way. This missed our marks. A search with twice the effort, from another seed, found a lower form, by over 0.02 J/m², in 0 of 40 bare films that keep their phase. The largest gain was 0.00 J/m², or 0% of their mean surface energy. The records give the forms so found, but a film with no such start may have missed as much. One-shot gaps are wider than self-consistent ones by 10% in TiO2, 32% in CeO2, and within 5% of them in our other compounds that had both."], "members": [{"member": "2 layers", "r²SCAN+rVV10": 3.0, "one-shot HSE06": 4.64, "HSE06": 4.26}, {"member": "3 layers", "r²SCAN+rVV10": 2.54, "one-shot HSE06": 4.1, "HSE06": 3.69}, {"member": "4 layers", "r²SCAN+rVV10": 2.39, "one-shot HSE06": 3.92, "HSE06": 3.52}, {"member": "5 layers", "r²SCAN+rVV10": 2.22, "one-shot HSE06": 3.76, "HSE06": 3.35}, {"member": "6 layers", "r²SCAN+rVV10": 2.2, "one-shot HSE06": 3.73, "HSE06": 3.32}, {"member": "8 layers", "r²SCAN+rVV10": 2.16, "one-shot HSE06": 3.67, "HSE06": 3.27}, {"member": "10 layers", "r²SCAN+rVV10": 2.14, "one-shot HSE06": 3.65}], "agreement": {"margin": 0.05, "all methods": {"on_each_member's_sign": {"agree": 7, "disagree": 0}, "on_each_pair's_order": {"agree": 18, "disagree": 0, "too_close_to_tell": 3}}, "one-shot HSE06 against r²SCAN+rVV10": {"on_each_member's_sign": {"agree": 7, "disagree": 0}, "on_each_pair's_order": {"agree": 18, "disagree": 0, "too_close_to_tell": 3}, "mean_difference": 1.55, "mean_absolute_difference_as_percent_of_the_mean_size": 65.0, "mean_absolute_difference_in_changes_between_members_as_percent_of_their_mean_size": 14.2}, "HSE06 against r²SCAN+rVV10": {"on_each_member's_sign": {"agree": 6, "disagree": 0}, "on_each_pair's_order": {"agree": 13, "disagree": 0, "too_close_to_tell": 2}, "mean_difference": 1.15, "mean_absolute_difference_as_percent_of_the_mean_size": 47.6, "mean_absolute_difference_in_changes_between_members_as_percent_of_their_mean_size": 15.6}}}, {"quantity": "the crystal's ionisation energy through the film's faces, as their mean, in eV", "methods_and_checks": ["Single points, in VASP unless another code is named, on r²SCAN+rVV10 structures that the learned potential PET-MAD searched, at 0 K with static nuclei. One-shot HSE06 is HSE06's energy and levels on r²SCAN+rVV10's orbitals, without self-consistency. The crystals' ionisation energies in HSE06, one-shot or self-consistent, against 9 from photoemission on oxides and GaN: 7% off on average (our mark is 10%), and 3 are too large in size; the changes between them are 71% off (mark 50%), and 24 of 27 go the right way. This missed our marks. A search with twice the effort, from another seed, found a lower form, by over 0.02 J/m², in 0 of 40 bare films that keep their phase. The largest gain was 0.00 J/m², or 0% of their mean surface energy. The records give the forms so found, but a film with no such start may have missed as much. One-shot gaps are wider than self-consistent ones by 10% in TiO2, 32% in CeO2, and within 5% of them in our other compounds that had both."], "members": [{"member": "2 layers", "r²SCAN+rVV10": 6.65, "one-shot HSE06": 7.34, "HSE06": 7.27}, {"member": "3 layers", "r²SCAN+rVV10": 7.28, "one-shot HSE06": 7.97, "HSE06": 7.99}, {"member": "4 layers", "r²SCAN+rVV10": 7.24, "one-shot HSE06": 7.93, "HSE06": 7.95}, {"member": "5 layers", "r²SCAN+rVV10": 7.22, "one-shot HSE06": 7.92, "HSE06": 7.93}, {"member": "6 layers", "r²SCAN+rVV10": 7.22, "one-shot HSE06": 7.91, "HSE06": 7.92}, {"member": "8 layers", "r²SCAN+rVV10": 7.24, "one-shot HSE06": 7.93, "HSE06": 7.93}, {"member": "10 layers", "r²SCAN+rVV10": 7.23, "one-shot HSE06": 7.92}], "agreement": {"margin": 0.05, "all methods": {"on_each_member's_sign": {"agree": 7, "disagree": 0}, "on_each_pair's_order": {"agree": 7, "disagree": 0, "too_close_to_tell": 14}}, "one-shot HSE06 against r²SCAN+rVV10": {"on_each_member's_sign": {"agree": 7, "disagree": 0}, "on_each_pair's_order": {"agree": 7, "disagree": 0, "too_close_to_tell": 14}, "mean_difference": 0.691, "mean_absolute_difference_as_percent_of_the_mean_size": 9.7, "mean_absolute_difference_in_changes_between_members_as_percent_of_their_mean_size": 1.5}, "HSE06 against r²SCAN+rVV10": {"on_each_member's_sign": {"agree": 6, "disagree": 0}, "on_each_pair's_order": {"agree": 7, "disagree": 0, "too_close_to_tell": 8}, "mean_difference": 0.69, "mean_absolute_difference_as_percent_of_the_mean_size": 9.7, "mean_absolute_difference_in_changes_between_members_as_percent_of_their_mean_size": 16.1}}}, {"quantity": "the mean surface stress, in N/m", "methods_and_checks": ["Single points, in VASP unless another code is named, on r²SCAN+rVV10 structures that the learned potential PET-MAD searched, at 0 K with static nuclei. One-shot HSE06 is HSE06's energy and levels on r²SCAN+rVV10's orbitals, without self-consistency. It hasn't been checked against measurements. A search with twice the effort, from another seed, found a lower form, by over 0.02 J/m², in 0 of 40 bare films that keep their phase. The largest gain was 0.00 J/m², or 0% of their mean surface energy. The records give the forms so found, but a film with no such start may have missed as much."], "members": [{"member": "2 layers", "r²SCAN+rVV10": 2.84}, {"member": "3 layers", "r²SCAN+rVV10": 2.92}, {"member": "4 layers", "r²SCAN+rVV10": 2.82}, {"member": "5 layers", "r²SCAN+rVV10": 2.84}, {"member": "6 layers", "r²SCAN+rVV10": 2.71}, {"member": "8 layers", "r²SCAN+rVV10": 2.7}, {"member": "10 layers", "r²SCAN+rVV10": 2.66}]}]}